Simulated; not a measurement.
{"formula": "Zn3FeInO6", "space_group": "R3m", "property": "refractive index and optical absorption", "method": {"name": "r²SCAN+U by independent particles, moved to HSE06's gap, without excitons, local fields, phonons or spin–orbit coupling", "program": "dft", "known_error": "We have no test on magnets, and in our tests on 54 other crystals with direct gaps over 1.2 eV, it missed the refractive index measured below the gap by 3% on average."}, "notes": ["In a magnet one shift for all transitions is crude, and those within an ion's own shell, which colour many such crystals, are missing. Its magnetic order, with its orbitals, has less symmetry than the given structure, and so adds to any difference between polarisations. Domains, or warmth, would average that part out.", "Spin–orbit coupling, which is left out, may change the gap and this spectrum.", "The onsets share the error of HSE06's gap. In our tests on 44 magnetic insulators of 3d metals, HSE06 missed the measured gap, mostly an edge of absorption, by 0.7 eV on average, and was usually too wide.", "The remaining notes are on the crystal's structure and ground state.", "In our tests on oxides, the gap in r²SCAN with a U missed measured ones by 0.5 eV on average, and was about as often too wide as too narrow.", "r²SCAN+U can choose the wrong magnetic order, or give one to a crystal that really has none."], "caution": "Some of these results are doubtful; see the notes after them.", "structure": {"cell": {"a": 3.297, "c": 41.678}, "sites": [["Zn", "3a", 0, 0, 0], ["Zn", "3a", 0, 0, 0.1261], ["Zn", "3a", 0, 0, 0.521], ["Fe", "3a", 0, 0, 0.3964], ["In", "3a", 0, 0, 0.2605], ["O", "3a", 0, 0, 0.0633], ["O", "3a", 0, 0, 0.1734], ["O", "3a", 0, 0, 0.348], ["O", "3a", 0, 0, 0.4451], ["O", "3a", 0, 0, 0.568], ["O", "3a", 0, 0, 0.9532]], "relaxed_in": "r²SCAN+U (U = 2.5 eV on Fe)", "starting_structure": "a calculated one, made by putting other elements into a structure from the Materials Project or the Crystallography Open Database and relaxing it with the learned potential PET-OMat"}, "values": {"refractive_index_at_long_wavelengths": 2.0, "electronic_permittivity": 4.01, "refractive_index_at_589_nm": 2.08, "refractive_index_at_589_nm_by_polarisation": {"across c": 2.07, "along c": 2.1}, "birefringence_at_long_wavelengths": 0.034, "birefringence_at_589_nm": 0.045, "abbe_number": 16, "onset_of_direct_absorption_at_1_per_μm_eV": 3.12, "onset_above_band_gap_eV": 0.06, "onset_of_direct_absorption_at_10_per_μm_eV": 3.66, "direct_absorption_at_589_nm_per_μm": 0, "efficiency_of_an_ideal_solar_cell_0.5_μm_thick_by_direct_absorption_percent": 3.2}, "ground_state": {"method": "r²SCAN+U", "program": "dft", "energy_above_hull_meV_per_atom": 10, "magnetic_order": "antiferromagnetic"}, "notes_on_the_results": {"notes": ["Every transition is moved up by 1.22 eV, which makes the least direct gap 3.07 eV, as in HSE06. That is also its band gap, to within 0.02 eV.", "The transition across r²SCAN+U's least direct gap is allowed: its Kane energy 2|p|²/m is 1.45 eV, as a mean over polarisations (2.2 across c and 0.00 along c). That is summed over the 2 transitions within about 0.03 eV of the lowest.", "Some polarisation reaches 1 per μm at 3.10 eV, and at 3.40 eV all of them do, a spread of 0.30 eV. By axis, it is first reached at 3.10 eV across c and 3.40 eV along c.", "Up to 10 eV, the mean ε₂, smoothed by 0.1 eV, has peaks of 2.5 at 5.1 eV, 2.9 at 6.6 eV and 2.8 at 9.1 eV.", "Sunlight (AM1.5G) offers 1.6 mA/cm² above the band gap of 3.06 eV, of which a film 500 nm thick on a mirror, with no reflection at its front, absorbs 1.3. With only the radiative loss of a perfect absorber with that gap, a film's efficiency would be 3.2%.", "The order of its spins splits polarisations that the given structure makes alike, so the spread of the onsets is unsure, and the birefringence may owe something to that order.", "The remaining notes are on the crystal's structure and ground state.", "A non-collinear magnetic order, of which none was calculated, is likely to be lower.", "In its magnetic order, a distortion shifts atoms by up to 0.02 Å, which is averaged out in the structure that is given."]}, "run_times": {"this_property": ["HSE06 single point with band energies (22 atoms, 30 k-points, bands at 8 k-points, spin-polarised): 1.8 min on 16 vCPUs (AMD EPYC).", "r²SCAN+U single point with independent-particle optics, 2 runs (22 atoms, 140 k-points, spin-polarised): 73 s (1 k-point for the optics, 41 empty bands) and 17 min (70 empty bands, k·p interpolation between the k-points) on 16 vCPUs (AMD EPYC).", "Together these used 5.3 vCPU-hours."]}}